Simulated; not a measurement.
{"formula": "Ce8Sb2S15", "space_group": "I4_1cd", "property": "relaxed structure and ground state", "method": {"name": "LDA", "program": "dft", "in_general": "The crystal is relaxed with density functional theory in a plane-wave PAW code, using LDA, the local density approximation, with spin. DFT starts from a learned potential's guess (PET-MAD or PET-OMat) where that lies near the starting structure, and from the starting structure too where the guess goes far. A few collinear magnetic orders are tried wherever a moment survives, and the relaxation keeps the starting symmetry unless such an order lowers it. All this is at 0 K, for perfectly ordered crystals, without zero-point energy, spin–orbit coupling, a Hubbard U or long-range dispersion forces.", "caveats": ["The ground state's runs didn't search the filling of the open d or f shell, so a state of lower energy, perhaps with a gap, may have been missed.", "Its PAW files were made for PBE, and in tests two programs' LDA formation energies typically differed by 0.01 eV per atom, and by 0.02 in oxides."]}, "notes": ["Ce's 4f electrons are in the valence. Functionals often place such levels poorly, and we haven't tested LDA on them."], "values": {"volume_Å3_per_atom": 22.21, "density_g_per_cm3": 5.52, "formation_energy_eV_per_atom": -1.667, "band_gap_eV": 0.0, "magnetic_order": "ferromagnetic", "net_spin_moment_μB_per_formula_unit": 7.92, "largest_atomic_spin_moment_μB": 0.87}, "structure": {"cell": {"a": 15.253, "c": 19.091}, "sites": [["Ce", "16b", 0.0198, 0.1538, 0], ["Ce", "16b", 0.0195, 0.3485, 0.8795], ["Ce", "16b", 0.1399, 0.2067, 0.2473], ["Ce", "16b", 0.1467, 0.3514, 0.0655], ["Sb", "16b", 0.1063, 0.2856, 0.659], ["S", "8a", 0, 0, 0.0629], ["S", "16b", 0.0256, 0.1729, 0.3617], ["S", "16b", 0.0248, 0.3319, 0.518], ["S", "16b", 0.0422, 0.349, 0.1898], ["S", "16b", 0.0327, 0.1443, 0.6935], ["S", "16b", 0.1574, 0.1671, 0.1006], ["S", "16b", 0.1601, 0.2506, 0.9392], ["S", "16b", 0.1633, 0.331, 0.779]], "relaxed_in": "LDA", "starting_structure": "a measured one from the Crystallography Open Database", "before_relaxation": {"space_group": "I4_1cd", "cell": {"a": 15.787, "c": 19.799}, "sites": [["Ce", "16b", 0.0189, 0.1498, 0], ["Ce", "16b", 0.0196, 0.3455, 0.8804], ["Ce", "16b", 0.1383, 0.2067, 0.248], ["Ce", "16b", 0.1424, 0.3506, 0.0671], ["Sb", "16b", 0.1028, 0.2844, 0.6651], ["S", "8a", 0, 0, 0.0689], ["S", "16b", 0.0235, 0.1714, 0.3612], ["S", "16b", 0.0267, 0.3267, 0.5164], ["S", "16b", 0.0367, 0.3487, 0.1914], ["S", "16b", 0.038, 0.1475, 0.6945], ["S", "16b", 0.1569, 0.1666, 0.1011], ["S", "16b", 0.1589, 0.2464, 0.9411], ["S", "16b", 0.1606, 0.3267, 0.7778]]}}, "measured": ["The calculation began from the structure of COD 1560442 (Zhao and Zhong, Journal of Solid State Chemistry, 2017, doi:10.1016/j.jssc.2017.04.011)."], "notes_on_the_results": {"notes": ["Relaxed Ce₈Sb₂S₁₅: space group I4_1cd, 100 atoms in the primitive cell, 22.21 Å³ per atom, 5.52 g/cm³", "Neighbours: Ce1 and Ce2 have 7 S at 2.65 to 2.94 Å [1 more S at 3.74 to 3.78 Å]. Ce3 has 8 S at 2.83 to 3.12 Å. Ce4 has 8 S at 2.79 to 2.92 Å. Sb has 7 S (3 at 2.52 to 2.55 and 4 at 2.96 to 3.25 Å) [1 more S at 3.84 Å]. S1 has 4 Ce at 2.65 Å. S2 and S3 have 4 Ce at 2.74 to 2.84 Å and 1 Sb at 3.05 to 3.19 Å. S4 and S5 have 1 Sb at 2.52 to 2.53 Å and 3 Ce at 2.85 to 2.98 Å. S6 has 5 Ce at 2.85 to 2.90 Å. S7 has 5 Ce (3 at 2.85 and 2 at 2.87 Å) and 1 Sb at 2.96 Å. S8 has 2 Sb at 2.55 and 3.25 Å and 4 Ce at 2.90 to 3.12 Å. The shortest Ce–Sb distance is 3.63 Å and Ce–Ce 3.76 Å.", "Formation energy: −1.667 eV per atom, from fcc Ce (space group Fm-3m), rhombohedral Sb (space group R-3m) and orthorhombic S₈ (space group Fddd).", "Magnetism: undecided, since a doubled cell would be over our limit of 160 atoms, and so no order that alternates from cell to cell was tried. The results here are for the lowest order that was found without doubling the cell, which is ferromagnetic, with a net moment of 7.92 μB per formula unit (μ₀M = 0.166 T). The pairs that S bridges at over 140° are Ce–S–Ce at 5.47 to 5.84 Å (150 to 175°). The moments within atomic spheres, whose radii are about 0.4 of each atom's shortest bond and so grow with it, are Ce1 0.82, Ce2 0.81, Ce3 0.87, Ce4 0.82, Sb 0.04 μB.", "This is the lowest state found from 26 collinear starts. On the structure relaxed from parallel spins, rougher runs with fewer k-points give the states these energies in meV per Ce, by the share of pairs that are opposed: parallel, 0; none of Ce1–Ce4 at 3.79 Å, half of Ce3–Ce4 at 4.11 Å, half of Ce2–Ce3 at 4.12 Å, none of Ce3–Ce3 at 5.41 Å, half of Ce1–Ce3 at 5.47 Å and half of Ce3–Ce4 at 5.55 Å, +17.8; half of Ce1–Ce4 at 3.79 Å, none of Ce3–Ce4 at 4.11 Å, half of Ce2–Ce3 at 4.12 Å, none of Ce3–Ce3 at 5.41 Å, half of Ce1–Ce3 at 5.47 Å and none of Ce3–Ce4 at 5.55 Å, +24. With the full k-points, and relaxed only where that promised a gain, the best other state lies 17.8 meV per Ce higher. The list leaves out further states, from +27 up.", "Band gap (LDA): none, so it is a metal. The density of states at the Fermi level, averaged over about 0.1 eV, is 2.44 per eV per atom. Its spin polarisation is 96%, in favour of the majority spin. It isn't a half-metal: the minority spin has a gap of 1.58 eV, but the Fermi level lies 0.06 eV above it."]}, "run_times": {"this_calculation": ["The learned potential PET-MAD, first guess at the structure, which DFT may not use (100 atoms): 19 s on 4 vCPUs (AMD EPYC).", "LDA single point, 9 runs (100 atoms): from 3.7 min (16 k-points, light settings) to 2.6 h (75 k-points, spin-polarised) on 16 vCPUs, summing to 6.2 h.", "LDA single point, 21 runs (100 atoms, spin-polarised): from 11 min to 2.7 h (both of those: 16 k-points, light settings) on 32 vCPUs, summing to 27 h.", "LDA relaxation (100 atoms, 16 k-points, spin-polarised, 8 steps): 63 min on 16 vCPUs (AMD EPYC).", "LDA single point, with its SCF unconverged, 18 runs (100 atoms, 16 k-points, spin-polarised, light settings): 26 to 69 min each on 16 vCPUs, summing to 13 h.", "LDA single point, with its SCF unconverged, 2 runs (100 atoms, 75 k-points, spin-polarised): 58 min to 2.3 h each on 32 vCPUs.", "LDA single point, out of memory, 2 runs (100 atoms, 75 k-points, spin-polarised): 1 to 3 s each on 32 vCPUs (AMD EPYC).", "LDA single point with band energies, 2 runs (100 atoms, 75 k-points, spin-polarised): 5.4 h (bands at 3 k-points) and 6.5 h (bands at 37 k-points) on 16 vCPUs (Intel Xeon).", "Together these used 1488 vCPU-hours."]}}